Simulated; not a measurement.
{"formula": "K5AmMo4O16", "space_group": "P2/m", "property": "relaxed structure and formation energy", "method": {"name": "r²SCAN", "program": "dft", "known_error": "On compounds of Pa to Cm in our tests, with or without rVV10, it missed over 50 measured formation enthalpies by 0.07 to 0.08 eV per atom and 147 volumes by 2.2% on average."}, "notes": ["DFT took every step of the relaxation. No distortion of lower symmetry was looked for, except any that an order of spins or orbitals brings, so the crystal may be unstable against one.", "The values with spin–orbit coupling rest on a further run, with no atom moved and the spins started along c. All the others leave it out. With Pa to Cm we haven't tested the coupling's effect on the formation energy against measurement, and it can differ much between functionals and between programs.", "The hull is built from a list of measured and predicted phases of these elements, in the same method. Most of those were relaxed by a learned potential and then loosely by DFT, which in a few left the potential's cell as it was.", "In our tests the cohesive energies of 22 transition metals missed by 0.4 eV per atom on average, and a compound carries its elements' errors in proportion.", "In our tests the cohesive energies of Th to Cm missed by up to 1 eV per atom.", "The density takes Am's mass number as 243.", "A label such as K1 counts that element's sites, in the structure's order.", "The formation energy is relative to bcc K, distorted double hcp Am (antiferromagnetic in r²SCAN, unlike the real metal), bcc Mo and O₂ molecules.", "Our list of phases has no other structure of this formula, so none was compared.", "Nearly all the compounds of Am from which the hull is built are copies of like elements' compounds, so a missing competing phase is likelier than usual.", "A partly filled 5f shell has several states in r²SCAN, and a calculation can end in one that is up to 0.1 eV per atom above the lowest, with another gap and another ranking of the magnetic orders. In our tests against measurement, r²SCAN bound trivalent americium too weakly, by about 0.8 eV for each Am atom, and tetravalent by 0.4. So it can make americium divalent where it really isn't.", "The moments on americium are the spins alone, without the orbital moment. In trivalent americium, the usual kind, the orbital moment cancels the spin, so americium may really have no moment.", "Americium has no stable isotope, so this crystal is radioactive.", "With spin–orbit coupling a gap in r²SCAN is usually too narrow, so it needn't be nearer the real one than the gap without.", "r²SCAN can choose the wrong magnetic order, or give one to a crystal that really has none."], "caution": "Some of these results are doubtful; see the notes after them.", "structure": {"cell": {"a": 7.803, "b": 6.101, "c": 9.555, "beta": 106.64}, "sites": [["K", "1a", 0, 0, 0], ["K", "2m", 0.4164, 0, 0.8115], ["K", "2n", 0.1493, 0.5, 0.7088], ["Am", "1h", 0.5, 0.5, 0.5], ["Mo", "2m", 0.1907, 0, 0.4084], ["Mo", "2n", 0.2865, 0.5, 0.0946], ["O", "2m", 0.0432, 0, 0.6621], ["O", "2m", 0.2798, 0, 0.2618], ["O", "2n", 0.1001, 0.5, 0.1615], ["O", "2n", 0.4837, 0.5, 0.2532], ["O", "4o", 0.2761, 0.2429, 0.512], ["O", "4o", 0.2867, 0.2683, 0.9855]], "relaxed_in": "r²SCAN", "before_relaxation": {"source": "a guess, made by putting other elements into another crystal's structure, with its cell estimated from like compounds, by learned potentials and a fit to DFT's volumes", "space_group": "P2/m", "cell": {"a": 7.803, "b": 6.149, "c": 9.686, "beta": 106.46}, "sites": [["K", "1a", 0, 0, 0], ["K", "2m", 0.4141, 0, 0.815], ["K", "2n", 0.15, 0.5, 0.7139], ["Am", "1h", 0.5, 0.5, 0.5], ["Mo", "2m", 0.199, 0, 0.4045], ["Mo", "2n", 0.2886, 0.5, 0.0985], ["O", "2m", 0.0323, 0, 0.6633], ["O", "2m", 0.2853, 0, 0.2609], ["O", "2n", 0.0999, 0.5, 0.1589], ["O", "2n", 0.4801, 0.5, 0.2565], ["O", "4o", 0.2821, 0.2413, 0.5046], ["O", "4o", 0.2905, 0.2722, 0.9922]]}}, "values": {"formation_energy_eV_per_atom": -2.383, "energy_above_hull_meV_per_atom": 0, "cohesive_energy_eV_per_atom": 5.25, "band_gap_eV": 0.75, "gap_is_direct": true, "least_direct_gap_eV": 0.75, "density_g_per_cm3": 4.11, "volume_Å3_per_atom": 16.76, "magnetic_order": "ferromagnetic", "kind_of_order_is_decided_in_this_method": false, "net_moment_μB_per_formula_unit": 6.0, "formation_energy_with_spin_orbit_eV_per_atom": -2.387, "band_gap_with_spin_orbit_eV": 0.54, "dimensions_of_bonding": 3, "is_polar": false, "nearest_neighbours_Å": {"Mo–O": 1.73, "Am–O": 2.32, "K–O": 2.59}, "neighbours": {"K1": "12 O (6 at 2.81, 2 at 3.34 and 4 at 3.41 Å) [distorted KO₁₂ icosahedron]", "K2": "10 O at 2.66 to 3.25 Å", "K3": "8 O at 2.59 to 3.16 Å [2 more O at 3.73 Å]", "Am": "6 O (2 at 2.32 and 4 at 2.37 Å) [AmO₆ octahedron, angles 77 to 103°]", "Mo1 and Mo2": "4 O at 1.73 to 1.82 Å [MoO₄ tetrahedron, angles 106 to 113°]", "O1": "1 Mo at 1.76 Å and 4 K (1 at 2.85, 2 at 3.16 and 1 at 3.34 Å)", "O2": "1 Mo at 1.73 Å and 2 K at 2.66 and 2.81 Å", "O3": "1 Mo at 1.75 Å and 3 K (1 at 2.59 and 2 at 3.41 Å)", "O4": "1 Mo at 1.82 Å, 1 Am at 2.32 Å and 3 K (1 at 2.78 and 2 at 3.25 Å)", "O5": "1 Mo at 1.80 Å, 1 Am at 2.37 Å and 2 K at 2.84 and 3.13 Å", "O6": "1 Mo at 1.76 Å and 4 K at 2.73 to 3.04 Å"}, "shortest_distances_of_other_pairs_Å": {"K–K": 3.46, "K–Mo": 3.53, "Am–Mo": 3.75, "K–Am": 3.82, "Mo–Mo": 3.86}, "lowest_mixture_of_other_formulas": [{"formula": "K2MoO4", "space_group": "C2/m", "share_of_atoms": 0.538, "formation_energy_eV_per_atom": -2.282, "structure_is_from": "the Materials Project"}, {"formula": "KAmMo2O8", "space_group": "Pbcn", "share_of_atoms": 0.462, "formation_energy_eV_per_atom": -2.499, "structure_is_by_analogy": true}], "energy_above_that_mixture_meV_per_atom": -1}, "notes_on_the_results": {"notes": ["The lowest orders that were compared lie within 1 meV per magnetic atom of each other, so in this method the crystal would order only below about 10 K, if at all, unless other pairs of spins couple more strongly.", "Through its 6 O, Am shares corners with 6 Mo. Through its 4 O, Mo1 shares corners with 2 Am. Through its 4 O, Mo2 shares a corner with 1 Am. That count leaves out K.", "The relaxed crystal is itself among the listed phases, one built by analogy with a form of K₅SmMo₄O₁₆.", "The magnetic order is undecided, since the lowest states are too close to rank with confidence.", "The gap depends on the order: in r²SCAN and on the same k-points, another state, with opposed spins and no net moment, has a gap that is 0.07 eV wider.", "The band gap is direct, at the zone-boundary point k = (0.5, 0.5, −0.5). Both edges of the gap belong to the majority spin. The valence bands are as high at the zone-boundary point k = (0.5, 0.5, 0), to within 0.01 eV. r²SCAN puts the filled 5f levels of americium too high and the empty ones too low, so the real gap may be much wider than r²SCAN's, as it was by 1.5 to 2 eV in our tests of three dioxides. Here k is in the reciprocal axes of the conventional cell.", "Spin–orbit coupling changes the gap by at most a third, and on average narrows the direct gaps by under a third of the least one, so the bands are taken not to be inverted by it."]}, "run_times": {"relaxation_and_ground_state": ["r²SCAN single point, 18 runs (spin-polarised): from 12 s (26 atoms, 36 k-points, light settings) to 2.8 min (52 atoms, 45 k-points) on 16 vCPUs, summing to 14 min.", "r²SCAN relaxation (26 atoms, 40 k-points, spin-polarised, 9 steps): 2.9 min on 16 vCPUs (Intel Xeon).", "r²SCAN single point with band energies, 3 runs (26 atoms, spin-polarised): from 53 s (36 k-points, bands at 19 k-points) to 1.7 min (90 k-points, bands at 29 k-points) on 16 vCPUs (Intel Xeon), summing to 4.2 min.", "r²SCAN+SOC single point with band energies, 2 runs (26 atoms, 36 k-points): 6.0 min (bands at 19 k-points) and 19 min (with a search for the band edges over many further k-points) on 16 vCPUs (Intel Xeon).", "Together these used 12 vCPU-hours."]}}